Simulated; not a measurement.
{"formula": "La2NiPdCu", "space_group": "P2_1/m", "property": "relaxed structure and formation energy", "method": {"name": "r²SCAN", "program": "dft", "known_error": "On alloys and other crystals with few anions or none in our tests, it missed measured formation enthalpies by 0.05 eV per atom and volumes by 1.5% on average. Its competing phases and elements may have used any of our builds. Put on one zero, their energies agreed within 0.13 meV per atom in nine of ten, but about one magnetic run in fifty ended in another state."}, "notes": ["A learned potential took the relaxation's first steps, and DFT finished it. No distortion of lower symmetry was looked for, except any that an order of spins or orbitals brings, so the crystal may be unstable against one.", "The hull is built from a list of measured and predicted phases of these elements, in the same method. Most of those were relaxed by a learned potential and then loosely by DFT, which in a few left the potential's cell as it was.", "In our tests the cohesive energies of 22 transition metals missed by 0.4 eV per atom on average, and a compound carries its elements' errors in proportion.", "The states at the Fermi level are averaged over about 0.1 eV.", "A label such as La1 counts that element's sites, in the structure's order.", "Our list of phases has no other structure of this formula, so none was compared."], "values": {"formation_energy_eV_per_atom": -0.435, "energy_above_hull_meV_per_atom": 44, "cohesive_energy_eV_per_atom": 4.54, "band_gap_eV": 0.0, "states_at_fermi_level_per_eV_per_atom": 0.68, "unenhanced_sommerfeld_coefficient_mJ_per_K2_per_mol_of_atoms": 1.61, "density_g_per_cm3": 7.7, "volume_Å3_per_atom": 21.85, "magnetic_order": "none", "dimensions_of_bonding": 3, "is_polar": false, "nearest_neighbours_Å": {"Ni–Ni": 2.52, "Ni–Cu": 2.58, "Pd–Cu": 2.74, "La–Ni": 2.85}, "neighbours": {"La1": "3 Ni (1 at 2.85 and 2 at 2.92 Å), 3 Pd (1 at 3.02 and 2 at 3.12 Å), 3 Cu (2 at 3.32 and 1 at 3.67 Å) and 6 La at 3.59 to 4.01 Å", "La2": "3 Ni (2 at 2.92 and 1 at 3.09 Å), 4 Pd (2 at 2.98, 1 at 3.75 and 1 at 4.02 Å), 3 Cu (1 at 3.06 and 2 at 3.07 Å) and 8 La at 3.59 to 4.18 Å", "Ni": "2 Ni at 2.52 Å, 1 Cu at 2.58 Å and 6 La (1 at 2.85, 4 at 2.92 and 1 at 3.09 Å)", "Pd": "3 Cu (2 at 2.74 and 1 at 2.76 Å) and 6 La (5 at 2.98 to 3.12 and 1 at 3.75 Å)", "Cu": "1 Ni at 2.58 Å, 3 Pd (2 at 2.74 and 1 at 2.76 Å), 2 Cu at 2.98 Å and 5 La (1 at 3.06, 2 at 3.07 and 2 at 3.32 Å)"}, "lowest_mixture_of_other_formulas": [{"formula": "LaPd", "space_group": "Cmcm", "share_of_atoms": 0.4, "formation_energy_eV_per_atom": -0.844, "structure_is_from": "the Materials Project"}, {"formula": "LaCu2", "space_group": "P6/mmm", "share_of_atoms": 0.3, "formation_energy_eV_per_atom": -0.195, "structure_is_from": "the Materials Project"}, {"formula": "La7Ni16", "space_group": "I-42m", "share_of_atoms": 0.256, "formation_energy_eV_per_atom": -0.278, "structure_is_from": "the Materials Project"}, {"formula": "LaNi", "space_group": "Cmcm", "share_of_atoms": 0.044, "formation_energy_eV_per_atom": -0.264, "structure_is_from": "the Materials Project"}], "energy_above_that_mixture_meV_per_atom": 44}, "structure": {"cell": {"a": 7.35, "b": 4.183, "c": 7.744, "beta": 113.42}, "sites": [["La", "2e", 0.0394, 0.25, 0.2101], ["La", "2e", 0.6262, 0.25, 0.3457], ["Ni", "2e", 0.0763, 0.25, 0.5907], ["Pd", "2e", 0.6746, 0.25, 0.8466], ["Cu", "2e", 0.3429, 0.25, 0.9309]], "relaxed_in": "r²SCAN", "before_relaxation": {"source": "a calculated one from the Alexandria database", "space_group": "P2_1/m", "cell": {"a": 7.359, "b": 4.221, "c": 7.731, "beta": 112.95}, "sites": [["La", "2e", 0.0379, 0.25, 0.2077], ["La", "2e", 0.6287, 0.25, 0.3521], ["Ni", "2e", 0.0769, 0.25, 0.5933], ["Pd", "2e", 0.6739, 0.25, 0.8367], ["Cu", "2e", 0.3441, 0.25, 0.934]]}}, "notes_on_the_results": {"notes": ["The formation energy is relative to double hcp La, ferromagnetic fcc Ni, fcc Pd (ferromagnetic in r²SCAN, unlike the real metal; the moments lower that metal by about 10 meV per Pd atom) and fcc Cu.", "No lower state came from starting with parallel or opposed spins."]}, "run_times": {"relaxation_and_ground_state": ["The learned potential PET-OMat, first guess at the structure, which DFT may not use (10 atoms): 10 s on 4 vCPUs (AMD EPYC).", "r²SCAN single point, 4 runs (10 atoms): from 9 s (144 k-points, light settings) to 16 s (48 k-points, spin-polarised) on 4 vCPUs (AMD EPYC), summing to 51 s.", "r²SCAN single point, 9 runs: from 12 s (10 atoms, 144 k-points, spin-polarised, light settings) to 80 s (20 atoms, 72 k-points, spin-polarised, light settings) on 16 vCPUs (Intel Xeon), summing to 4.5 min.", "r²SCAN relaxation (10 atoms, 180 k-points, 8 steps): 15 s on 16 vCPUs (AMD EPYC).", "r²SCAN single point with band energies (10 atoms, 200 k-points, bands at 299 k-points): 31 s on 16 vCPUs (Intel Xeon).", "Together these used 88 vCPU-minutes."]}}